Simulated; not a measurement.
{"formula": "Sr6ScGa(BO3)6", "space_group": "R-3", "property": "band gap", "method": {"name": "HSE06, without phonons or spin–orbit coupling, but for the values that name the coupling", "program": "dft"}, "notes": ["Coordinates of k are in the reciprocal axes of the conventional cell."], "structure": {"cell": {"a": 12.069, "c": 9.051}, "sites": [["Sr", "18f", 0.0404, 0.4721, 0.3053], ["Sc", "3a", 0, 0, 0], ["Ga", "3b", 0, 0, 0.5], ["B", "18f", 0.0559, 0.1883, 0.2367], ["O", "18f", 0.0091, 0.264, 0.188], ["O", "18f", 0.0292, 0.8766, 0.1428], ["O", "18f", 0.0463, 0.157, 0.3853]], "relaxed_in": "r²SCAN", "starting_structure": "a calculated one from the Materials Cloud three-dimensional crystals database, as copied in the data set Massive Atomic Diversity"}, "values": {"band_gap_eV": 6.73, "gap_type": "indirect", "valence_top_at": "zone-boundary point k = (0.5, 0, 0.5)", "conduction_bottom_at": "Γ", "least_direct_gap_eV": 6.83, "least_direct_gap_at": "Γ", "band_gap_with_spin_orbit_eV": 6.73}, "ground_state": {"method": "r²SCAN", "program": "dft", "energy_above_hull_meV_per_atom": 0, "band_gap_eV": 5.35, "magnetic_order": "none"}, "notes_on_the_results": {"notes": ["Spin–orbit coupling doesn't change the gap in r²SCAN on this structure, and so is taken not to change HSE06's."], "on_the_method": {"known_error": "In our tests on 19 crystals other than halides to which it gave over 6 eV, HSE06 missed the measured gap, mostly an edge of absorption, by 0.65 eV on average, and was usually too narrow."}}, "run_times": {"this_property": ["HSE06 single point with band energies (32 atoms, 3×3×3 k-mesh, bands at 2 k-points): 29 s on 16 vCPUs (AMD EPYC).", "r²SCAN+SOC single point with band energies (32 atoms, 3×3×3 k-mesh, with a search for the band edges over many further k-points): 19 s on 16 vCPUs (AMD EPYC).", "Together these used 13 vCPU-minutes.", "Of these, the runs added for a study of the band edges with spin–orbit coupling (methods run: r²SCAN+SOC) used 5.1 vCPU-minutes.", "A calculation may also rest on runs that weren't added for it."]}}